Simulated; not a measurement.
{"formula": "YAu2Si2", "space_group": "I4/mmm", "property": "phonon spectrum", "method": {"name": "harmonic phonons by finite displacements in r²SCAN", "program": "The DFT code for the forces and phonopy 4.13 for the interpolation, with our own scripts for the force constants and sums", "known_error": "In our tests on crystals that r²SCAN makes metals without moments, the entropy at 298 K was typically 2% from the measured one and at worst 13% too low (13 crystals), the highest optical frequency at Γ, without any longitudinal shift, typically 4% and at worst 14% (14), and the zone's boundary wasn't tested."}, "notes": ["The force constants are from frozen waves at 10 distinct wavevectors, on a superlattice that is at least 12 Å across.", "The electrons are smeared by 0.15 eV, which weakens any anomaly that comes from the Fermi surface.", "The sums over the modes are given whether or not the crystal survives to each temperature, and leave out anharmonicity, thermal expansion and the electrons' part.", "The k-points can move a metal's low modes far: in our tests a denser mesh raised one by half in one metal, and made a large imaginary one real in another.", "An instability that the Fermi surface causes between the calculated wavevectors could be missed, as could a weak one to a uniform strain.", "The Debye temperature is that of a Debye spectrum with the same mean frequency, and can lie far from the usual one, which rests on the sound waves.", "The dispersion's lines are in the reciprocal axes of the conventional cell, and run from Γ up to the wave that doubles the primitive cell. A point with * is interpolated, which is least sure for the lowest branches, and can make a real mode imaginary.", "Wavevectors q are in the reciprocal axes of the conventional cell.", "The values leave out spin–orbit coupling."], "values": {"has_imaginary_modes": false, "highest_frequency_cm-1": 481, "optical_frequencies_at_gamma_cm-1": [46, 72, 72, 98, 98, 126, 217, 231, 231, 269, 269, 481], "frequencies_at_zone_boundary_cm-1": {"q = (1/2, 0, 1/2)": [46, 51, 54, 60, 84, 88, 103, 122, 126, 242, 252, 253, 290, 299, 463], "q = (1/2, 1/2, 0)": [46, 54, 56, 61, 88, 110, 113, 117, 130, 249, 270, 281, 292, 306, 468], "q = (0, 0, 1)": [47, 47, 60, 66, 66, 80, 106, 106, 127, 236, 236, 266, 266, 277, 443]}, "dispersion_cm-1": {"(ζ, 0, 0)": {"ζ = 0": [0, 0, 0, 46, 72, 72, 98, 98, 126, 217, 231, 231, 269, 269, 481], "ζ = 1/4*": [33, 40, 41, 64, 72, 83, 102, 108, 123, 225, 237, 252, 262, 286, 477], "ζ = 1/2": [52, 55, 55, 57, 77, 91, 102, 122, 124, 246, 252, 253, 280, 301, 466], "ζ = 3/4*": [50, 51, 66, 67, 67, 89, 100, 114, 126, 243, 260, 264, 275, 276, 450], "ζ = 1": [47, 47, 60, 66, 66, 80, 106, 106, 127, 236, 236, 266, 266, 277, 443]}, "(ζ, ζ, 0)": {"ζ = 0": [0, 0, 0, 46, 72, 72, 98, 98, 126, 217, 231, 231, 269, 269, 481], "ζ = 1/8*": [31, 31, 44, 53, 72, 77, 101, 101, 124, 220, 237, 240, 272, 273, 479], "ζ = 1/4": [38, 49, 53, 70, 84, 89, 106, 108, 124, 231, 251, 263, 280, 282, 475], "ζ = 3/8*": [43, 55, 55, 65, 87, 104, 112, 115, 127, 243, 264, 282, 284, 298, 470], "ζ = 1/2": [46, 54, 56, 61, 88, 110, 113, 117, 130, 249, 270, 281, 292, 306, 468]}, "(0, 0, ζ)": {"ζ = 0": [0, 0, 0, 46, 72, 72, 98, 98, 126, 217, 231, 231, 269, 269, 481], "ζ = 1/4*": [20, 20, 35, 49, 72, 72, 99, 99, 127, 226, 234, 234, 268, 268, 476], "ζ = 1/2": [35, 35, 55, 61, 70, 70, 103, 103, 128, 237, 237, 247, 267, 267, 464], "ζ = 3/4*": [44, 44, 58, 67, 67, 75, 105, 105, 128, 237, 237, 266, 266, 269, 450], "ζ = 1": [47, 47, 60, 66, 66, 80, 106, 106, 127, 236, 236, 266, 266, 277, 443]}}, "density_of_states": {"bin_width_cm-1": 25, "percent_of_modes": [0, 9, 20, 10, 16, 5, 0, 0, 0, 9, 13, 10, 1, 0, 0, 0, 0, 0, 6, 0]}, "mean_frequency_cm-1": 168, "mean_frequency_by_element_cm-1": {"Y": 114, "Au": 75, "Si": 290}, "debye_temperature_of_the_mean_frequency_K": 323, "widest_gap_cm-1": 137, "branch_groups": [{"branches": 9, "range_cm-1": [0, 131], "kinetic_energy_percent": {"Au": 64, "Y": 33}}, {"branches": 5, "range_cm-1": [217, 306], "kinetic_energy_percent": {"Si": 94}}, {"branches": 1, "range_cm-1": [443, 481], "kinetic_energy_percent": {"Si": 100}}], "zero_point_energy_meV_per_atom": 31.3, "vibrational_free_energy_meV_per_atom": {"50 K": 30, "100 K": 24, "200 K": 1, "298 K": -33, "600 K": -179, "1000 K": -432}, "vibrational_entropy_J_per_K_mol_atoms": {"50 K": 6.5, "100 K": 15.5, "200 K": 28.6, "298 K": 37.5, "600 K": 54.3, "1000 K": 66.8}, "isochoric_heat_capacity_J_per_K_mol_atoms": {"50 K": 9.9, "100 K": 16.1, "200 K": 21.4, "298 K": 23.1, "600 K": 24.5, "1000 K": 24.8}, "isochoric_specific_heat_at_298_K_J_per_g_K": 0.214, "mean_on_site_force_constant_N_per_m": {"Y": 71, "Au": 88, "Si": 152}, "rms_displacement_along_one_axis_at_298_K_Å": {"Y": 0.09, "Au": 0.102, "Si": 0.086}, "rms_displacement_along_one_axis_at_0_K_Å": {"Y": 0.042, "Au": 0.037, "Si": 0.05}, "rms_displacement_by_axis_at_298_K_Å": {"Y": {"c": 0.086, "perpendicular to c": 0.092}, "Au": {"c": 0.118, "perpendicular to c": 0.093}, "Si": {"c": 0.077, "perpendicular to c": 0.091}}}, "structure": {"cell": {"a": 4.248, "c": 10.182}, "sites": [["Y", "2a", 0, 0, 0], ["Au", "4d", 0, 0.5, 0.25], ["Si", "4e", 0, 0, 0.3875]], "relaxed_in": "r²SCAN", "starting_structure": "a calculated one from the Materials Project"}, "ground_state": {"method": "r²SCAN", "program": "dft", "energy_above_hull_meV_per_atom": 7, "magnetic_order": "none"}, "notes_on_the_results": {"notes": ["The zone's boundary is listed only where a wave doubles the cell. The softest mode there has 91% of its kinetic energy on Au, and moves the atoms mostly along c. Au moves furthest."]}, "run_times": {"this_property": ["r²SCAN single point (5 atoms, 1,024 k-points): 21 s on 4 vCPUs (Intel Xeon).", "r²SCAN single point, 35 runs: from 13 s (5 atoms, 1,024 k-points) to 75 s (20 atoms, 256 k-points) on 16 vCPUs, summing to 21 min.", "phonopy, phonon spectrum and thermal properties from given force constants (5 atoms): 1 s on 4 vCPUs (AMD EPYC).", "phonopy, phonon density of states from given force constants (5 atoms): 1 s on 4 vCPUs (AMD EPYC).", "phonopy, phonon dispersion from given force constants (5 atoms): 2 s on 4 vCPUs (AMD EPYC).", "Together these used 5.6 vCPU-hours."]}}